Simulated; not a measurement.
{"material": "AlN with Ca on 8.33% of the cation sites and Hf on 8.33% of the cation sites, as a (0001) film at 0% biaxial strain", "series": ["AlN with 4 X on cation sites and 4 Hf on cation sites, in a cell of 48 formula units, as a film at 0% strain: the element X changes", "AlN with 4 Ca on cation sites and 4 X on cation sites, in a cell of 48 formula units, as a film at 0% strain: the element X changes", "AlN with n Ca on cation sites and n Hf on cation sites, in a cell of 48 formula units, as a film at 0% strain: the number n changes", "AlN with 4 Ca on cation sites and 4 Hf on cation sites, in a cell of 48 formula units, as a film: the strain changes"], "method": "Plane-wave PAW DFT in our DFT code, with static nuclei, in a neutral periodic cell of 48 formula units, Al40Ca4Hf4N48. Structures were searched with the learned potential PET-MAD, which also proposed the steps, and relaxed on r²SCAN+rVV10's forces at the k-point (¼, ¼, ¼). Values in r²SCAN, PBEsol and LDA are each relaxed again in that functional, on its own lattice, and HSE06's are single points on the r²SCAN+rVV10 structures. Energies, gaps and charges are taken on four k-points that include Γ, after a search for lower electronic states, which also tries spin in the main method, and in the others if the gap is narrow. A gap is between the last filled and the first empty level there, a defect's included. The smooth cutoff is centred at 570 eV, or 510 eV in HSE06. The film is a bulk cell with no surfaces, whose plane is held at this strain from the same composition's stress-free wurtzite phase (positive is tensile). Its height is free. The cations are in one fixed quasi-random arrangement. Coordinations are Hoppe's effective ones, with their weighted bond lengths. The dopants' and vacancies' sites aren't searched again in the reversed state, so it can differ in energy. Uniform reversal is a climbing elastic band on which the columns of atoms along c are held in step. The atoms are otherwise free. A barrier is its top over the starting state. That top wasn't tested for a second unstable direction, so a lower way may lie beside it. The polarisation is half the charge that a reversal moves along c, by Berry phases. Those phases, and the images' and the reversed state's energies, are at (¼, ¼, ¼). The steepest slope is the field along c at which the band's own path would run downhill throughout. Nothing is relaxed in a field, so it only estimates the intrinsic coercive field. Real films switch by nuclei and moving walls, at lower fields. The free path holds no atoms, and its barrier depends on the cell's size. It was searched with PET-MAD, on which its way between the saddles rests. The other methods have only the saddle that is highest in the main one.", "known_errors": ["The checks against measurements give mean differences, for r²SCAN+rVV10 unless another method is named. Our marks were set beforehand. A value's is in brackets, and changes between compositions or stresses have to be within 50% of their size, with 80% going the right way.", "The polarisation, against the remanent one of AlScN, AlBN, AlYN, AlGdN, GaScN and ZnMgO films: 7% off on 15 values (mark 10%); the changes are 37% off; 6 of 6 go the right way. This met our marks.", "The steepest slope of a uniform reversal's energy against its polarisation, in stress-free cells, against alloy films' coercive fields: 4.0 times as large on 9 values (mark 50%). This missed our marks. In clamped AlScN it's 6 times. Films switch by nuclei and moving walls.", "That slope's relative changes, against those of coercive fields: the changes are 39% off; 12 of 14 go the right way. This met our marks.", "Barriers have no measured values. Other dopants weren't checked, nor the effects of vacancies.", "VASP's r²SCAN+rVV10 differs by 1% on 6 barriers (of 228 meV per formula unit on average).", "In undoped crystals, on 24 barriers (of 409 meV per formula unit on average), the differences from the RPA are 3% for r²SCAN+rVV10, 4% for r²SCAN, 8% for PBEsol, 4% for LDA and 2% for HSE06.", "The free path is searched twice, the second time harder, and the lower sound one is kept. ", "Our DFT code warns that the Berry phases' mesh is coarse, but 2×2×4 k-points changed 7 polarisations by 0.2% at most.", "Another quasi-random arrangement of the dopants changed 12 uniform barriers by 4% on average, and 19 meV per formula unit at most."], "starting_state": {"r²SCAN+rVV10": {"a_A": 3.203, "c_A": 5.044, "c_over_a": 1.575, "mean_u": 0.3866, "least_and_most_buckling_of_a_column_A": [0.25, 0.67], "volume_per_cation_site_A3": 22.4, "by_element": {"Al": {"coordination": 3.9, "bond_A": 1.901, "bader_charge_e": 2.49}, "Ca": {"coordination": 4.0, "bond_A": 2.249, "bader_charge_e": 1.43}, "Hf": {"coordination": 4.1, "bond_A": 2.051, "bader_charge_e": 2.33}, "N": {"coordination": 3.7, "bond_A": 1.917, "bader_charge_e": -2.39}}, "mean_stress_in_the_plane_GPa": 0.0}, "gap_eV": {"r²SCAN+rVV10": 2.89, "HSE06": 3.7}}, "uniform_reversal": {"by the layered hexagonal structure": {"motion": "Each buckled layer flattens, and buckles the other way.", "barrier_meV_per_formula_unit": {"r²SCAN+rVV10": 364.3, "r²SCAN": 369.7, "PBEsol": 321.9, "LDA": 325.5, "HSE06": 363.0}, "polarisation_uC_per_cm2": {"r²SCAN+rVV10": 122.7, "r²SCAN": 122.6, "PBEsol": 121.5, "LDA": 123.2}, "steepest_slope_as_a_field_there_and_back_MV_per_cm": {"r²SCAN+rVV10": [31.5, 30.0], "r²SCAN": [31.7, 30.1], "PBEsol": [28.5, 26.9], "LDA": [29.4, 28.0]}, "reversed_state's_energy_meV_per_formula_unit": {"r²SCAN+rVV10": 16.0, "r²SCAN": 16.0, "PBEsol": 14.9, "LDA": 15.1}, "r²SCAN+rVV10": {"anions'_mean_travel_against_the_cations_A": 1.144, "effective_charge_of_an_anion_over_that_travel_e": -3.0, "images": {"charge_switched_uC_per_cm2": [0.0, 6.7, 18.0, 35.5, 60.2, 90.1, 122.7, 153.5, 182.6, 207.6, 225.8, 237.8, 245.3], "energy_meV_per_formula_unit": [0.0, 15.8, 62.9, 139.3, 238.7, 328.0, 364.3, 332.3, 249.7, 152.8, 76.8, 30.8, 16.0], "largest_force_left_eV_per_A": 0.06}}, "top": {"r²SCAN+rVV10": {"a_A": 3.203, "c_A": 4.54, "c_over_a": 1.418, "mean_u": 0.5004, "least_and_most_buckling_of_a_column_A": [-0.01, 0.0], "volume_per_cation_site_A3": 20.17, "by_element": {"Al": {"coordination": 3.4, "bond_A": 1.837, "bader_charge_e": 2.52}, "Ca": {"coordination": 4.5, "bond_A": 2.164, "bader_charge_e": 1.35}, "Hf": {"coordination": 4.4, "bond_A": 2.032, "bader_charge_e": 2.34}, "N": {"coordination": 3.3, "bond_A": 1.858, "bader_charge_e": -2.4}}, "mean_stress_in_the_plane_GPa": -27.7}, "gap_eV": {"r²SCAN+rVV10": 2.2, "HSE06": 2.92}}}}, "lowest_free_path_found": {"search": "PET-MAD relaxed 10 paths, towards 1 reversed state. The one that was kept, by its r²SCAN+rVV10 top, began as the route by the layered hexagonal structure, taken by single columns. It has 21 high summits in PET-MAD, of which r²SCAN+rVV10 refined 1.", "barrier_meV_per_formula_unit": {"r²SCAN+rVV10": 74.1, "r²SCAN": 70.9, "PBEsol": 71.1, "LDA": 74.0, "HSE06": 70.4}, "r²SCAN+rVV10": {"barrier_eV_per_cell": 3.56, "barrier_over_the_lowest_uniform_one": 0.2, "columns_at_the_top": {"under a fifth of the way": 9, "on their way": 1, "over four fifths of the way": 14}}, "top": {"r²SCAN+rVV10": {"a_A": 3.203, "c_A": 5.097, "c_over_a": 1.591, "mean_u": 0.5199, "least_and_most_buckling_of_a_column_A": [-0.71, 0.68], "volume_per_cation_site_A3": 22.64, "by_element": {"Al": {"coordination": 3.9, "bond_A": 1.893, "bader_charge_e": 2.49}, "Ca": {"coordination": 4.0, "bond_A": 2.251, "bader_charge_e": 1.44}, "Hf": {"coordination": 4.1, "bond_A": 2.05, "bader_charge_e": 2.34}, "N": {"coordination": 3.7, "bond_A": 1.909, "bader_charge_e": -2.39}}, "mean_stress_in_the_plane_GPa": -1.8}, "gap_eV": {"r²SCAN+rVV10": 3.12, "HSE06": 3.94}}}, "changes": {"from": "AlN with Ca on 8.33% of the cation sites and Hf on 8.33% of the cation sites, stress-free", "the barrier to uniform reversal by the layered hexagonal structure, in meV per formula unit": {"r²SCAN+rVV10": 173.2, "r²SCAN": 168.6, "PBEsol": 170.2, "LDA": 177.5, "HSE06": 174.0, "methods_agree_on_the_sign": "yes"}, "the barrier on the lowest free path found, in meV per formula unit": {"r²SCAN+rVV10": 1.3, "r²SCAN": 1.0, "PBEsol": 1.4, "LDA": 1.6, "HSE06": 1.5, "methods_agree_on_the_sign": "too close to tell"}, "the polarisation that reverses by the layered hexagonal structure, in μC/cm²": {"r²SCAN+rVV10": 0.3, "r²SCAN": 0.3, "PBEsol": 0.2, "LDA": 0.3, "methods_agree_on_the_sign": "too close to tell"}}, "r²SCAN+rVV10_structure_at_the_top_by_the_layered_hexagonal_structure": {"cell_A": [[9.609, 0.0, 0.0], [0.0, 11.095, 0.0], [0.0, 0.0, 9.081]], "fractional_positions": {"Al": "0.0033 0.0003 0.9734; 0.1615 0.2450 0.9739; 0.9982 0.1628 0.2185; 0.1637 0.4106 0.2070; 0.9934 0.9995 0.4696; 0.1542 0.2493 0.4677; 0.9953 0.1649 0.7242; 0.1564 0.4042 0.7318; 0.0047 0.5022 0.9605; 0.1630 0.7577 0.9539; 0.0049 0.6719 0.2177; 0.1643 0.9232 0.2280; 0.9952 0.5036 0.4837; 0.1596 0.7519 0.4893; 0.9977 0.6660 0.7257; 0.1593 0.9243 0.7148; 0.3265 0.9999 0.9722; 0.4977 0.2483 0.9721; 0.3297 0.1720 0.2131; 0.5002 0.4064 0.2144; 0.5080 0.2471 0.4705; 0.3264 0.1646 0.7299; 0.3317 0.4927 0.9587; 0.4987 0.7502 0.9484; 0.4963 0.9273 0.2271; 0.5056 0.7526 0.4955; 0.5015 0.9259 0.7173; 0.8351 0.2532 0.9611; 0.6663 0.1632 0.2158; 0.6732 0.9983 0.4723; 0.8315 0.2470 0.4819; 0.6696 0.1606 0.7275; 0.8412 0.4169 0.7232; 0.6696 0.5025 0.9541; 0.8414 0.7481 0.9604; 0.8379 0.9202 0.2159; 0.6750 0.5034 0.4920; 0.8394 0.7546 0.4841; 0.6783 0.6750 0.7223; 0.8380 0.9181 0.7279", "Ca": "0.3319 0.0135 0.4726; 0.5149 0.4032 0.7276; 0.3312 0.6671 0.7230; 0.6647 0.9980 0.9716", "Hf": "0.3277 0.6656 0.2174; 0.3294 0.4804 0.4796; 0.8380 0.4150 0.2219; 0.6683 0.6740 0.2229", "N": "0.9997 0.0030 0.2216; 0.1579 0.2481 0.2102; 0.9953 0.1642 0.4735; 0.1400 0.4088 0.4659; 0.9964 0.0046 0.7218; 0.1587 0.2433 0.7315; 0.9940 0.1660 0.9696; 0.1647 0.4130 0.9734; 0.0144 0.5100 0.2173; 0.1580 0.7604 0.2184; 0.9988 0.6643 0.4765; 0.1464 0.9096 0.4682; 0.0027 0.4995 0.7272; 0.1444 0.7635 0.7253; 0.0037 0.6642 0.9671; 0.1638 0.9194 0.9758; 0.3294 0.0070 0.2144; 0.5012 0.2440 0.2166; 0.3296 0.2079 0.4661; 0.5241 0.4116 0.4618; 0.3268 0.9996 0.7312; 0.4989 0.2177 0.7257; 0.3298 0.1687 0.9771; 0.5011 0.4189 0.9804; 0.3318 0.4815 0.2272; 0.4954 0.7650 0.2239; 0.3327 0.6689 0.4664; 0.5168 0.9103 0.4735; 0.3156 0.4788 0.7110; 0.5232 0.7608 0.7208; 0.3308 0.6601 0.9771; 0.4749 0.9053 0.9711; 0.6691 0.9987 0.2308; 0.8339 0.2395 0.2258; 0.6700 0.1644 0.4689; 0.8349 0.4164 0.4718; 0.6747 0.9987 0.7125; 0.8316 0.2535 0.7184; 0.6696 0.1893 0.9743; 0.8387 0.4198 0.9738; 0.6564 0.4964 0.2180; 0.8480 0.7564 0.2248; 0.6723 0.6670 0.4706; 0.8350 0.9153 0.4702; 0.6950 0.5154 0.7279; 0.8392 0.7534 0.7201; 0.6694 0.6697 0.9743; 0.8558 0.9049 0.9738"}}, "run_times": ["one route's r²SCAN+rVV10 relaxations and elastic bands in our DFT code, with starts and steps from PET-MAD (96 atoms): 688 s on 8 vCPUs (AMD EPYC 9755).", "a search for paths with PET-MAD, and its r²SCAN+rVV10 saddles in our DFT code, 2 runs (96 atoms): 2,412 to 5,096 s each on 16 vCPUs (AMD EPYC 9755, Intel Xeon 6975P-C).", "r²SCAN+rVV10 single points in our DFT code, with a search for lower electronic states and Bader charges (96 atoms): 387 s on 8 vCPUs (AMD EPYC 9755).", "the phases, bands and saddle relaxed again in r²SCAN, in our DFT code, with steps from PET-MAD (96 atoms): 483 s on 8 vCPUs (AMD EPYC 9755).", "r²SCAN single points in our DFT code, with a search for lower electronic states (96 atoms): 195 s on 8 vCPUs (AMD EPYC 9755).", "the phases, bands and saddle relaxed again in PBEsol, in our DFT code, with steps from PET-MAD (96 atoms): 280 s on 8 vCPUs (AMD EPYC 9755).", "PBEsol single points in our DFT code, with a search for lower electronic states (96 atoms): 49 s on 8 vCPUs (AMD EPYC 9755).", "the phases, bands and saddle relaxed again in LDA, in our DFT code, with steps from PET-MAD (96 atoms): 474 s on 8 vCPUs (AMD EPYC 9755).", "LDA single points in our DFT code, with a search for lower electronic states (96 atoms): 60 s on 8 vCPUs (AMD EPYC 9755).", "HSE06 single points in our DFT code, with a search for lower electronic states (96 atoms): 26 s on one H100.", "r²SCAN+rVV10 single points in our DFT code, with a search for lower electronic states and Berry phases (96 atoms): 370 s on 8 vCPUs (AMD EPYC 9755).", "r²SCAN single points in our DFT code, with a search for lower electronic states and Berry phases (96 atoms): 414 s on 8 vCPUs (AMD EPYC 9755).", "PBEsol single points in our DFT code, with a search for lower electronic states and Berry phases (96 atoms): 144 s on 8 vCPUs (AMD EPYC 9755).", "LDA single points in our DFT code, with a search for lower electronic states and Berry phases (96 atoms): 129 s on 8 vCPUs (AMD EPYC 9755)."]}